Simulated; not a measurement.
{"formula": "Ba2In2O5", "space_group": "Ima2", "property": "electric field gradients and quadrupole couplings", "method": {"name": "r²SCAN", "program": "dft", "known_error": "In our tests on 74 crystals, 83 quadrupole couplings of various elements lay typically 10% from the measured ones, and within 25% four times in five, though small ones can be far off."}, "notes": ["The gradients are for atoms at rest. Vzz is the tensor's principal value of largest size. A coupling is the size of eQVzz/h, for the isotope's tabulated quadrupole moment Q (Stone, IAEA, INDC(NDS)-0833, 2021). A site's number counts its element's sites in the structure's order.", "Spin–orbit coupling is left out, which can move the gradients at and beside In. In our tests it moved some heavy elements' by next to nothing, and Bi's in Bi₂Se₃ by over half.", "The remaining notes are on the crystal's structure and ground state.", "The gap of an oxide of Zn, Cd, In or tetravalent Sn in r²SCAN is often half the real one."], "caution": "Some of these results are doubtful; see the notes after them.", "structure": {"cell": {"a": 16.709, "b": 6.135, "c": 5.983}, "sites": [["Ba", "8c", 0.1089, 0.0152, 0], ["In", "4a", 0, 0, 0.4952], ["In", "4b", 0.25, 0.5632, 0.0263], ["O", "4b", 0.25, 0.6332, 0.3686], ["O", "8c", 0.008, 0.7459, 0.2488], ["O", "8c", 0.1371, 0.0537, 0.4741]], "relaxed_in": "r²SCAN", "starting_structure": "a calculated one from the Materials Project"}, "values": {"sites": {"Ba": {"Vzz_1e21_V_per_m2": 6.37, "asymmetry": 0.45, "isotope": "137Ba", "quadrupole_coupling_size_MHz": 36.4, "highest_NQR_line_MHz": 18.8}, "In1": {"Vzz_1e21_V_per_m2": 12.8, "asymmetry": 0.13, "Vzz_axis": "along a (towards a neighbouring O)", "isotope": "115In", "quadrupole_coupling_size_MHz": 238, "highest_NQR_line_MHz": 39.6}, "In2": {"Vzz_1e21_V_per_m2": -13.0, "asymmetry": 0.32, "Vzz_axis": "along a", "isotope": "115In", "quadrupole_coupling_size_MHz": 242, "highest_NQR_line_MHz": 40.0}, "O1": {"Vzz_1e21_V_per_m2": 7.15, "asymmetry": 0.94, "isotope": "17O", "quadrupole_coupling_size_MHz": 4.43, "highest_NQR_line_MHz": 1.18}, "O2": {"Vzz_1e21_V_per_m2": 8.45, "asymmetry": 0.06, "isotope": "17O", "quadrupole_coupling_size_MHz": 5.23, "highest_NQR_line_MHz": 1.57}, "O3": {"Vzz_1e21_V_per_m2": 9.77, "asymmetry": 0.12, "isotope": "17O", "quadrupole_coupling_size_MHz": 6.05, "highest_NQR_line_MHz": 1.81}}}, "ground_state": {"method": "r²SCAN", "program": "dft", "energy_above_hull_meV_per_atom": 1, "magnetic_order": "none"}, "notes_on_the_results": {"notes": ["By Löwdin's projections, In1's p orbital along the axis of Vzz holds 0.40 electrons, and the two across it 0.42 each on average; In2's p orbital along the axis of Vzz holds 0.44 electrons, and the two across it 0.40 each on average. These counts move charge from anions to cations, so they compare only between sites with like neighbours, and to about 0.03 electron. So small an imbalance says little about the gradient.", "Where the asymmetry is near 1, Vzz's sign and axis say little.", "The remaining notes are on the crystal's structure and ground state.", "Learned potentials relaxed some other structures of this formula and put them higher, and DFT didn't calculate them, so one may still be lower."]}, "run_times": {"this_property": ["r²SCAN single point with electric field gradients (18 atoms, 144 k-points): 21 s on 4 vCPUs (AMD EPYC).", "r²SCAN single point (18 atoms, 144 k-points): 30 s on 4 vCPUs (AMD EPYC).", "Together these used 3.4 vCPU-minutes."]}}